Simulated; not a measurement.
{"formula": "GeSe2F5", "space_group": "C2/m", "property": "lattice thermal conductivity", "of": {"temperature_K": 300}, "method": {"name": "harmonic phonons by finite displacements in r²SCAN+rVV10", "program": "Our DFT code for the forces and phonopy 4.13 for the interpolation, with our own scripts for the force constants and sums", "known_error": "In our tests of r²SCAN, 11 of 136 crystals with a measured structure had an imaginary mode, and in 7 crystals whose lowest mode was at 20i to 73i cm⁻¹, VASP's lay within 9 cm⁻¹ of it."}, "notes": ["The electrons are smeared by 0.15 eV, which weakens any anomaly that comes from the Fermi surface.", "In a metal an imaginary mode can depend on the functional: in our test on a compound without moments, one of about 70i cm⁻¹ in r²SCAN was a real 75 in PBEsol.", "The k-points can move a metal's low modes far: in our tests a denser mesh raised one by half in one metal, and made a large imaginary one real in another.", "Wavevectors q are in the reciprocal axes of the conventional cell."], "caution": "Some of these results are doubtful; see the notes after them.", "structure": {"cell": {"a": 11.262, "b": 3.668, "c": 6.197, "beta": 94.84}, "sites": [["Ge", "2a", 0, 0, 0], ["Se", "4i", 0.2857, 0, 0.6095], ["F", "2b", 0, 0.5, 0], ["F", "4i", 0.021, 0, 0.7233], ["F", "4i", 0.1575, 0, 0.0686]], "relaxed_in": "r²SCAN+rVV10", "starting_structure": "a calculated one from the Alexandria database"}, "values": {"conductivity_W_per_m_K": null}, "ground_state": {"method": "r²SCAN+rVV10", "program": "our DFT code", "energy_above_hull_meV_per_atom": 32, "magnetic_order": "none"}, "notes_on_the_results": {"notes": ["No conductivity was calculated, since the Boltzmann equation needs every phonon to be real.", "The imaginary modes weren't calculated again with more k-points, although too few can make one where the bands are steep.", "There are imaginary modes at 2 of the 6 wavevectors that were calculated. The lowest calculated mode is 102i cm⁻¹ at q = (1/2, 1/2, 0). It has 99% of its kinetic energy on F. F moves furthest. So the crystal, as calculated, would distort at 0 K, unless zero-point motion prevents it. Heat can make such a structure stable, which harmonic phonons can't show.", "The remaining notes are on the crystal's structure and ground state.", "The crystal's relaxation began in space group P-1 with 8 atoms in the primitive cell, and ended within 0.03 Å of the higher symmetry of space group C2/m.", "In our runs, under 1% of the halogen-rich crystals that began from a measured structure were metals without moments. So the real crystal may distort, split its valences or take moments, and have a gap, though HSE06 seldom opened one in such a metal's own structure."]}, "run_times": {"this_property": ["Our DFT code, r²SCAN+rVV10 single point, 75 runs: from 14 s (8 atoms, 720 k-points) to 41 s (16 atoms, 360 k-points) on 16 vCPUs (AMD EPYC), summing to 37 min.", "phonopy, phonon spectrum and thermal properties from given force constants (8 atoms): 2 s on 4 vCPUs (AMD EPYC).", "phonopy, phonon density of states from given force constants (8 atoms): 2 s on 4 vCPUs (AMD EPYC).", "Together these used 9.9 vCPU-hours."]}}